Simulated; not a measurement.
{"formula": "C12H10CuIN6", "space_group": "P-1", "property": "refractive index and optical absorption", "method": {"name": "r²SCAN+rVV10 by independent particles, moved to HSE06's gap, without excitons, local fields, phonons or spin–orbit coupling", "program": "dft", "known_error": "In our tests on three crystals of molecules or rare-gas atoms the refractive index was 6 to 9% too high, partly because their relaxed cells are denser than the measured ones."}, "notes": ["Local fields, which are strong in a molecule or a molecular ion, would lower the index most along its bonds, and can halve the birefringence. If p, d or f levels of I form a band edge, spin–orbit coupling mixes them, which can brighten a weak or forbidden transition, though not one that parity forbids, and can shrink the spread between polarisations.", "The onsets rest on HSE06's gap, which is too narrow in such crystals, and leave out excitons, which lower a real edge and so take back much of that error, or reverse it. In our two tests, that gap lay 0.3 and 0.4 eV above the measured edge of absorption.", "Coordinates of k are in the reciprocal axes of the conventional cell.", "The remaining notes are on the crystal's structure and ground state.", "r²SCAN binds monovalent Cu in halides too weakly against divalent Cu and the metal, by 0.3 to 0.5 eV for each Cu atom in our tests against measurement. So it makes the real CuCl, CuBr and CuI unstable, and halides with less Cu too stable.", "r²SCAN+rVV10 puts Cu's and Ag's filled d levels too high, so such a compound's gap is typically 0.6 to 1.1 eV too narrow, and can close."], "caution": "Some of these results are doubtful; see the notes after them.", "structure": {"cell": {"a": 8.018, "b": 8.976, "c": 10.096, "alpha": 74.92, "beta": 74.41, "gamma": 65.48}, "sites": [["Cu", "2i", 0.04, 0.499, 0.1184], ["C", "2i", 0.1194, 0.8091, 0.1079], ["C", "2i", 0.1776, 0.4423, 0.3652], ["C", "2i", 0.2048, 0.921, 0.6099], ["C", "2i", 0.1858, 0.6038, 0.2998], ["C", "2i", 0.1855, 0.9053, 0.1516], ["C", "2i", 0.2105, 0.1978, 0.4906], ["C", "2i", 0.266, 0.7803, 0.7083], ["C", "2i", 0.2674, 0.049, 0.5951], ["C", "2i", 0.2543, 0.6925, 0.3514], ["C", "2i", 0.2545, 0.8452, 0.2752], ["C", "2i", 0.3857, 0.7719, 0.7896], ["C", "2i", 0.4384, 0.9067, 0.7691], ["N", "2i", 0.1013, 0.3694, 0.3121], ["N", "2i", 0.1244, 0.2159, 0.389], ["N", "2i", 0.1198, 0.6611, 0.1787], ["N", "2i", 0.2441, 0.3387, 0.4795], ["N", "2i", 0.331, 0.3728, 0.565], ["N", "2i", 0.3829, 0.0418, 0.6734], ["H", "2i", 0.0664, 0.849, 0.0113], ["H", "2i", 0.1086, 0.9316, 0.5478], ["H", "2i", 0.1862, 1.0236, 0.0894], ["H", "2i", 0.218, 0.6794, 0.7239], ["H", "2i", 0.2275, 0.4477, 0.6302], ["H", "2i", 0.3102, 0.6411, 0.4466], ["H", "2i", 0.3075, 0.9171, 0.3121], ["H", "2i", 0.3864, 0.2603, 0.6271], ["H", "2i", 0.4357, 0.6644, 0.8684], ["H", "2i", 0.4701, 0.0944, 0.1682], ["I", "2i", 0.2928, 0.3409, 0.9319]], "relaxed_in": "r²SCAN+rVV10", "starting_structure": "a measured one from the Crystallography Open Database"}, "values": {"refractive_index_at_long_wavelengths": 1.95, "electronic_permittivity": 3.82, "refractive_index_at_589_nm": 2.08, "refractive_index_at_589_nm_by_polarisation": {"at 50° from a": 1.76, "at 36° from c": 2.19, "at 38° from b": 2.25}, "birefringence_at_long_wavelengths": 0.446, "birefringence_at_589_nm": 0.489, "abbe_number": null, "onset_of_direct_absorption_at_1_per_μm_eV": 2.33, "onset_above_band_gap_eV": 0.06, "onset_of_direct_absorption_at_10_per_μm_eV": 3.34, "direct_absorption_at_589_nm_per_μm": 0, "efficiency_of_an_ideal_solar_cell_0.5_μm_thick_by_direct_absorption_percent": 14.8}, "ground_state": {"method": "r²SCAN+rVV10", "program": "dft", "energy_above_hull_meV_per_atom": 248, "magnetic_order": "none"}, "notes_on_the_results": {"notes": ["Every transition is moved up by 1.06 eV, which makes the least direct gap 2.29 eV, as in HSE06. That is also its band gap, to within 0.02 eV.", "The transition across r²SCAN+rVV10's least direct gap, at the zone-boundary point k = (0, 0, 0.5), is weak: its Kane energy 2|p|²/m is 0.04 eV, as a mean over polarisations. That is summed over the 2 transitions within about 0.03 eV of the lowest. The first transition at that point whose mean Kane energy is 1 eV or more lies 2.14 eV higher.", "Some polarisation reaches 1 per μm at 2.30 eV, and at 2.83 eV all of them do, a spread of 0.52 eV. The first polarisation lies at 49° from a and the last at 57° from b, 46° apart.", "Up to 9 eV, the mean ε₂, smoothed by 0.1 eV, has 6 peaks, of which the lowest in energy and the most prominent are 0.91 at 2.9 eV, 5.1 at 4.5 eV, 3.0 at 5.8 eV and 3.4 at 6.8 eV.", "The mean index rises by 0.1300 from 656 to 486 nm, for an Abbe number of 8.3, which doesn't count, since the crystal absorbs at or near those wavelengths.", "Sunlight (AM1.5G) offers 9.4 mA/cm² above the band gap of 2.27 eV, of which a film 500 nm thick on a mirror, with no reflection at its front, absorbs 8.2. With only the radiative loss of a perfect absorber with that gap, a film's efficiency would be 14.8%.", "Spin–orbit coupling, which is left out, narrows the least direct gap by 0.07 eV, and may move the onsets by as much.", "The remaining notes are on the crystal's structure and ground state.", "Its volume ends 7% smaller and its cell's a ends 6% shorter than in the measured structure from which it began. The calculation leaves out thermal and zero-point expansion."]}, "run_times": {"this_property": ["HSE06 single point with band energies (60 atoms, 18 k-points, bands at 6 k-points): 50 s on 32 vCPUs (Intel Xeon).", "r²SCAN+rVV10 single point with independent-particle optics (60 atoms, 36 k-points, 273 bands, k·p interpolation between the k-points): 93 s on 16 vCPUs (Intel Xeon).", "r²SCAN+rVV10 single point with independent-particle optics (60 atoms, 36 k-points, 1 k-point for the optics, 73 empty bands): 29 s on 16 vCPUs (AMD EPYC).", "Together these used 59 vCPU-minutes."]}}